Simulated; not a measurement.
{"formula": "Mn3Co20B6", "space_group": "Fm-3m", "property": "surface energy and work function", "of": {"face": "(1 1 1)", "terminations": ["Co, with MnCo6 at 0.90 Å beneath it as cut", "Mn, with 3 B at 0.12 Å beneath it as cut"]}, "method": {"name": "r²SCAN on a slab", "program": "dft", "known_error": "In our r²SCAN tests on four faces of Fe and Ni, work functions were 0.25 to 1.0 eV too low, and Fe's mean surface energy matched measurement; other magnets' are untested."}, "notes": ["The slab was started in the crystal's magnetic order, and no other was tried at the face.", "The surface stress is rough: in our test on one face of a metal, it went from 0.8 to 1.9 N/m with the mesh and the thickness.", "The moments are sizes, for each element's outermost atoms, however deep those lie. Each is within a sphere whose radius is about 0.4 of its atom's shortest bond, so a change in that bond at the face changes the value by that alone.", "The cut breaks 31.8 Co–Co (2.44 to 2.58 Å), 21.2 Mn–Co (2.41 to 2.85 Å), 19.1 Co–B (2.07 to 2.09 Å) and 6.4 Mn–B (2.82 Å) bonds per nm², for the two new faces together.", "The slab's two sides differ, so its energy and stress are their means, and any pair of numbers is in the order of the terminations.", "The slab is bare and stoichiometric. A learned potential (PET-OMat) chose its cut and starting positions, from which r²SCAN relaxed it, with its middle held. A reconstruction may have been missed, and no other thickness was tried.", "The remaining notes are on the crystal's structure and ground state.", "r²SCAN puts the magnetic metals Cr, Fe and Co too low in energy beside many of their compounds, so one that has been made can seem unstable, most of all where that element is among its competing phases.", "r²SCAN can give a metal moments that are too large, or that the real one lacks, and can choose the wrong order."], "structure": {"cell": {"a": 10.435}, "sites": [["Mn", "4a", 0, 0, 0], ["Mn", "8c", 0.25, 0.25, 0.25], ["Co", "32f", 0.3833, 0.3833, 0.3833], ["Co", "48h", 0, 0.173, 0.173], ["B", "24e", 0.2702, 0, 0]], "relaxed_in": "r²SCAN", "starting_structure": "a calculated one from the Materials Project", "slab": {"atoms": 58, "thickness_A": 12.0, "surface_cell": {"a": 7.38, "b": 7.38, "gamma": 120.0}}}, "values": {"mean_surface_energy_J_per_m2": 2.37, "work_function_eV": [4.66, 5.02], "mean_tensile_surface_stress_averaged_over_directions_N_per_m": 2.2, "outer_atoms_move_out_from_slab_middle_A": [{"Co": -0.1}, {"Mn": -0.19}], "moment_within_spheres_of_topmost_atoms_μB": [{"Co": 2.13, "Mn": 4.01}, {"Co": 1.62, "Mn": 4.02}], "their_moment_within_spheres_in_the_crystal_μB": [{"Co": 1.28, "Mn": 3.47}, {"Co": 1.63, "Mn": 3.45}]}, "ground_state": {"method": "r²SCAN", "program": "dft", "energy_above_hull_meV_per_atom": 44, "magnetic_order": "ferromagnetic"}, "notes_on_the_results": {"notes": ["Another cut of this face gives 2.42 J/m², as the mean of its two sides."]}, "run_times": {"this_property": ["The learned potential PET-OMat, first guess at the structure, which DFT may not use (29 atoms): 9 s on 4 vCPUs (AMD EPYC).", "The learned potential PET-OMat, screening and relaxations of candidate slabs, 3 runs (at most 96 atoms): from 40 s (1 face) to 59 s (3 faces) on 16 vCPUs, summing to 2.4 min.", "r²SCAN relaxation in a fixed cell, 2 runs (spin-polarised, cell with vacuum): 7 s (58 atoms, 25 k-points, 5 steps) and 13 s (87 atoms, 20 k-points, 6 steps) on one H100 GPU.", "r²SCAN single point, 3 runs (spin-polarised): from 7 s (58 atoms, 64 k-points, cell with vacuum) to 14 s (87 atoms, 48 k-points, cell with vacuum) on one H100 GPU, summing to 29 s.", "r²SCAN single point (29 atoms, 704 k-points, spin-polarised): 1.7 min on 16 vCPUs (AMD EPYC).", "r²SCAN relaxation in a fixed cell, 3 runs (58 atoms, 25 k-points, spin-polarised, cell with vacuum): from 89 s (5 steps) to 2.3 min (7 steps) on 16 vCPUs (AMD EPYC), summing to 5.4 min.", "r²SCAN single point, 4 runs (spin-polarised): from 1.9 min (58 atoms, 64 k-points, cell with vacuum) to 3.2 min (29 atoms, 832 k-points) on 16 vCPUs (AMD EPYC), summing to 11 min.", "Together these used 5.6 vCPU-hours and 49 s of an H100.", "These runs were for 5 cuts of its faces together."]}}